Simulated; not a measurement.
{"formula": "Sn2Se2S", "space_group": "Immm", "property": "electric field gradients and quadrupole couplings", "method": {"name": "r²SCAN+rVV10", "program": "dft", "known_error": "In our tests on 74 crystals, 83 quadrupole couplings of various elements lay typically 10% from the measured ones, and within 25% four times in five, though small ones can be far off."}, "notes": ["The gradients are for atoms at rest. Vzz is the tensor's principal value of largest size. A coupling is the size of eQVzz/h, for the isotope's tabulated quadrupole moment Q (Stone, IAEA, INDC(NDS)-0833, 2021).", "Spin–orbit coupling is left out, which can move the gradients at and beside Sn. In our tests it moved some heavy elements' by next to nothing, and Bi's in Bi₂Se₃ by over half."], "caution": "Some of these results are doubtful; see the notes after them.", "values": {"sites": {"Sn": {"Vzz_1e21_V_per_m2": 9.58, "asymmetry": 0.04}, "Se": {"Vzz_1e21_V_per_m2": 4.87, "asymmetry": 0.12}, "S": {"Vzz_1e21_V_per_m2": -16.7, "asymmetry": 0.39, "Vzz_axis": "along b", "isotope": "33S", "quadrupole_coupling_size_MHz": 28.0, "highest_NQR_line_MHz": 14.3}}}, "structure": {"cell": {"a": 3.856, "b": 5.782, "c": 11.444}, "sites": [["Sn", "4i", 0, 0, 0.1637], ["Se", "4j", 0.5, 0, 0.3353], ["S", "2b", 0, 0.5, 0.5]], "relaxed_in": "r²SCAN+rVV10", "starting_structure": "a calculated one from the Alexandria database"}, "ground_state": {"method": "r²SCAN+rVV10", "program": "dft", "energy_above_hull_meV_per_atom": 90, "magnetic_order": "none"}, "notes_on_the_results": {"notes": ["By Löwdin's projections, S's p orbital along the axis of Vzz holds 1.84 electrons, and the two across it 1.38 each on average. These counts move charge from anions to cations, so they compare only between sites with like neighbours, and to about 0.03 electron. In our tests such counts followed large changes of a gradient, but not always those of about 10%.", "At Sn and Se, a coarser mesh of k-points may change the gradient by up to a quarter, or by 0.04 × 10²¹ V/m² where it is small."]}, "run_times": {"this_property": ["r²SCAN+rVV10 single point with electric field gradients, 2 runs (5 atoms): 10 s (1,536 k-points) and 14 s (3,000 k-points) on 16 vCPUs (AMD EPYC).", "r²SCAN+rVV10 single point (5 atoms, 648 k-points): 19 s on 4 vCPUs (AMD EPYC).", "Together these used 7.7 vCPU-minutes."]}}